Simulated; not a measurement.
{"formula": "Ti4CN3", "space_group": "Pm-3m", "property": "vacancy", "of": {"defect": "C vacancy", "charge": 0}, "method": {"name": "r²SCAN supercell, relaxed in a fixed cell", "program": "dft", "known_error": "In 25 pure metals the vacancy's energy was 0.3 eV from the measured one on average and up to 1.1 eV off; no alloy or metallic compound was checked, and of magnetic compounds only two oxides, whose O vacancies were 0.3 and 0.9 eV too high."}, "notes": ["It is in a supercell of 72 atoms that repeats every 9.5 Å.", "In the compound the chemical potential of C is at most its element's, and wherever it is lower, the vacancy costs less by as much."], "structure": {"cell": {"a": 4.254}, "sites": [["Ti", "1a", 0, 0, 0], ["Ti", "3c", 0, 0.5, 0.5], ["C", "1b", 0.5, 0.5, 0.5], ["N", "3d", 0.5, 0, 0]], "relaxed_in": "r²SCAN", "starting_structure": "an ordered model of a disordered alloy, made by putting other elements into a structure from the Materials Project or the Crystallography Open Database and relaxing it with the learned potential PET-OMat"}, "values": {"formation_energy_with_its_atom_put_in_its_element_eV": 0.68, "the_same_with_no_atom_moved_eV": 1.25, "element_as": "graphite (space group P6_3/mmc)", "change_of_net_moment_muB": 0.0}, "ground_state": {"method": "r²SCAN", "program": "dft", "energy_above_hull_meV_per_atom": 5, "magnetic_order": "none"}, "notes_on_the_results": {"notes": ["Relaxing moves the nearest atoms: 6 Ti by 0.09 Å outwards on average.", "A learned potential (PET-OMat) gave DFT its first guess, and found no other low minimum by pushing the atoms around this vacancy."]}, "run_times": {"this_property": ["The learned potential PET-OMat, relaxations of a supercell with a vacancy (71 atoms, 1 defect position): 48 s on 16 vCPUs (AMD EPYC).", "r²SCAN relaxation in a fixed cell, 2 runs (3×3×3 k-mesh): 24 s (72 atoms, 5 steps) and 25 s (71 atoms, 6 steps) on 16 vCPUs (AMD EPYC).", "r²SCAN single point, 5 runs: from 13 s (71 atoms, 3×3×3 k-mesh) to 62 s (71 atoms, 6×6×6 k-mesh) on 16 vCPUs (AMD EPYC), summing to 2.6 min.", "r²SCAN single point (8 atoms, 243 k-points): 12 s on 4 vCPUs (AMD EPYC).", "Together these used 68 vCPU-minutes.", "Its runs, timed or not, include those on the perfect crystal, but not any shared ones behind its element's energy."]}}